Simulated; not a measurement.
{"formula": "Mg2P2Se6", "space_group": "R-3", "property": "phonon spectrum", "method": {"name": "harmonic phonons by finite displacements in r²SCAN+rVV10", "program": "The DFT code for the forces and phonopy 4.13 for the interpolation, with our own scripts for the force constants and sums", "known_error": "In our tests of r²SCAN on insulators without moments, the highest optical frequency at Γ, without any longitudinal shift, was typically 1.3% from the measured one (91 crystals) and the entropy at 298 K 1.2% (62), with nine in ten within about 6 and 4%, but one soft polar mode was 30% too low."}, "notes": ["The force constants are from frozen waves at 4 distinct wavevectors, on a superlattice that is at least 12 Å across.", "The LO–TO splitting is from Born charges and ε∞ found by perturbation theory with r²SCAN.", "The sums over the modes are given whether or not the crystal survives to each temperature, and leave out anharmonicity and thermal expansion.", "An instability between the calculated wavevectors could be missed, as could a weak one to a uniform strain.", "The Debye temperature is that of a Debye spectrum with the same mean frequency, and can lie far from the usual one, which rests on the sound waves.", "The dispersion's lines are in the reciprocal axes of the conventional cell, and run from Γ up to the wave that doubles the primitive cell. A point with * is interpolated, which is least sure for the lowest branches, and can make a real mode imaginary. At ζ = 0 the longitudinal modes have their shift for that direction.", "Wavevectors q are in the reciprocal axes of the conventional cell.", "The remaining notes are on the crystal's structure and ground state.", "The gap in r²SCAN+rVV10 is typically 20 to 30% too narrow, by our tests."], "caution": "Some of these results are doubtful; see the notes after them.", "values": {"has_imaginary_modes": false, "highest_frequency_cm-1": 496, "optical_frequencies_at_gamma_cm-1": [57, 88, 88, 109, 112, 112, 126, 126, 146, 146, 149, 149, 165, 165, 215, 215, 219, 221, 232, 232, 261, 340, 441, 441, 453, 453, 495], "frequencies_at_zone_boundary_cm-1": {"q = (0, 0, 3/2)": [24, 24, 44, 53, 82, 82, 111, 115, 115, 124, 124, 145, 146, 146, 146, 166, 166, 216, 216, 219, 222, 231, 231, 263, 349, 441, 441, 453, 453, 496], "q = (0, 1/2, 1)": [54, 58, 76, 80, 88, 89, 97, 99, 126, 127, 128, 129, 137, 140, 154, 162, 165, 212, 216, 218, 233, 235, 244, 256, 317, 459, 462, 464, 465, 496], "q = (1/2, 0, 1/2)": [55, 57, 74, 83, 86, 89, 93, 99, 126, 129, 130, 130, 140, 141, 152, 162, 164, 211, 216, 218, 232, 236, 243, 260, 317, 456, 463, 465, 468, 496]}, "dispersion_cm-1": {"(ζ, 0, 0)": {"ζ = 0": [0, 0, 0, 57, 88, 88, 109, 112, 112, 126, 126, 146, 146, 149, 149, 165, 165, 215, 219, 221, 232, 232, 256, 261, 340, 441, 453, 453, 457, 495], "ζ = 3/4*": [37, 49, 58, 69, 87, 87, 102, 110, 119, 125, 132, 137, 139, 143, 148, 161, 164, 214, 220, 222, 226, 236, 246, 257, 329, 450, 453, 458, 461, 496], "ζ = 3/2": [54, 58, 76, 80, 88, 89, 97, 99, 126, 127, 128, 129, 137, 140, 154, 162, 165, 212, 216, 218, 233, 235, 244, 256, 317, 459, 462, 464, 465, 496]}, "(ζ, ζ, 0)": {"ζ = 0": [0, 0, 0, 57, 88, 88, 109, 112, 112, 126, 126, 146, 146, 149, 149, 165, 165, 215, 219, 221, 232, 232, 256, 261, 340, 441, 453, 453, 457, 495], "ζ = 1/3*": [61, 67, 74, 75, 88, 90, 100, 102, 104, 128, 129, 130, 143, 145, 158, 160, 171, 200, 217, 223, 224, 239, 240, 257, 320, 459, 464, 465, 467, 496], "ζ = 1/2": [54, 58, 76, 80, 88, 89, 97, 99, 126, 127, 128, 129, 137, 140, 154, 162, 165, 212, 216, 218, 233, 235, 244, 256, 317, 459, 462, 464, 465, 496]}, "(0, 0, ζ)": {"ζ = 0": [0, 0, 0, 57, 88, 88, 109, 112, 112, 126, 126, 146, 146, 149, 149, 165, 165, 215, 215, 219, 221, 232, 232, 264, 350, 441, 441, 453, 453, 495], "ζ = 3/4*": [17, 17, 30, 55, 85, 85, 110, 113, 113, 125, 125, 146, 146, 147, 148, 166, 166, 215, 215, 219, 222, 232, 232, 263, 350, 441, 441, 453, 453, 496], "ζ = 3/2": [24, 24, 44, 53, 82, 82, 111, 115, 115, 124, 124, 145, 146, 146, 146, 166, 166, 216, 216, 219, 222, 231, 231, 263, 349, 441, 441, 453, 453, 496]}}, "density_of_states": {"bin_width_cm-1": 25, "percent_of_modes": [1, 3, 7, 13, 8, 17, 9, 0, 10, 9, 4, 0, 2, 1, 0, 0, 0, 1, 12, 3]}, "mean_frequency_cm-1": 205, "mean_frequency_by_element_cm-1": {"Mg": 216, "P": 386, "Se": 141}, "debye_temperature_of_the_mean_frequency_K": 394, "widest_gap_cm-1": 91, "branch_groups": [{"branches": 17, "range_cm-1": [0, 171], "kinetic_energy_percent": {"Se": 88}}, {"branches": 7, "range_cm-1": [200, 264], "kinetic_energy_percent": {"Mg": 69, "Se": 30}}, {"branches": 1, "range_cm-1": [317, 350], "kinetic_energy_percent": {"P": 53, "Se": 31, "Mg": 15}}, {"branches": 4, "range_cm-1": [441, 468], "kinetic_energy_percent": {"P": 82, "Se": 16}}, {"branches": 1, "range_cm-1": [495, 496], "kinetic_energy_percent": {"P": 96}}], "zero_point_energy_meV_per_atom": 38.2, "vibrational_free_energy_meV_per_atom": {"50 K": 38, "100 K": 34, "200 K": 15, "298 K": -13, "600 K": -141, "1000 K": -369}, "vibrational_entropy_J_per_K_mol_atoms": {"50 K": 3.8, "100 K": 11.2, "200 K": 23.3, "298 K": 31.8, "600 K": 48.3, "1000 K": 60.8}, "isochoric_heat_capacity_J_per_K_mol_atoms": {"50 K": 7.1, "100 K": 14.2, "200 K": 20.3, "298 K": 22.5, "600 K": 24.3, "1000 K": 24.7}, "isochoric_specific_heat_at_298_K_J_per_g_K": 0.385, "mean_on_site_force_constant_N_per_m": {"Mg": 72, "P": 307, "Se": 126}, "rms_displacement_along_one_axis_at_298_K_Å": {"Mg": 0.128, "P": 0.102, "Se": 0.116}, "rms_displacement_along_one_axis_at_0_K_Å": {"Mg": 0.062, "P": 0.046, "Se": 0.045}, "rms_displacement_by_axis_at_298_K_Å": {"Mg": {"c": 0.162, "perpendicular to c": 0.108}, "P": {"c": 0.126, "perpendicular to c": 0.088}, "Se": {"c": 0.136, "perpendicular to c": 0.104}}}, "structure": {"cell": {"a": 6.394, "c": 20.234}, "sites": [["Mg", "6c", 0, 0, 0.1678], ["P", "6c", 0, 0, 0.4451], ["Se", "18f", 0.0016, 0.3384, 0.2514]], "relaxed_in": "r²SCAN+rVV10", "starting_structure": "a measured one from the Crystallography Open Database"}, "ground_state": {"method": "r²SCAN+rVV10", "program": "dft", "energy_above_hull_meV_per_atom": 0, "magnetic_order": "none"}, "notes_on_the_results": {"notes": ["The optical frequencies at Γ are without the shift of the longitudinal modes, which takes none above the highest.", "The zone's boundary is listed only where a wave doubles the cell. The softest mode there has 81% of its kinetic energy on Se and 11% on P, and moves the atoms mostly perpendicular to c.", "The displacements are rough, since they rest on long waves that slide layers, chains or molecules past one another."]}, "run_times": {"this_property": ["r²SCAN+rVV10 single point (10 atoms, 128 k-points): 17 s on 4 vCPUs (AMD EPYC).", "r²SCAN+rVV10 single point, 47 runs: from 12 s (10 atoms, 128 k-points) to 42 s (20 atoms, 64 k-points) on 16 vCPUs, summing to 17 min.", "r²SCAN DFPT permittivity and Born charges with their ground state (10 atoms, 81 k-points, further k-points of its own for the field's response): 40 s on 16 vCPUs (AMD EPYC).", "phonopy, phonon spectrum and thermal properties from given force constants (10 atoms): 3 s on 4 vCPUs (AMD EPYC).", "phonopy, phonon density of states from given force constants (10 atoms): 3 s on 4 vCPUs (AMD EPYC).", "phonopy, phonon dispersion from given force constants (10 atoms): 2 s on 4 vCPUs (AMD EPYC).", "Together these used 4.8 vCPU-hours."]}}